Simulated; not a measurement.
{"formula": "Y8Ti", "space_group": "I4/mmm", "property": "relaxed structure and formation energy", "method": {"name": "r²SCAN", "program": "dft", "known_error": "On alloys and other crystals with few anions or none in our tests, it missed measured formation enthalpies by 0.05 eV per atom and volumes by 1.5% on average. Its competing phases and elements may have used any of our builds. Put on one zero, their energies agreed within 0.13 meV per atom in nine of ten, but about one magnetic run in fifty ended in another state."}, "notes": ["A learned potential took the relaxation's first steps, and DFT finished it. No distortion of lower symmetry was looked for, except any that an order of spins or orbitals brings, so the crystal may be unstable against one.", "The hull is built from a list of measured and predicted phases of these elements, in the same method. Most of those were relaxed by a learned potential and then loosely by DFT, which in a few left the potential's cell as it was.", "In our tests the cohesive energies of 22 transition metals missed by 0.4 eV per atom on average, and a compound carries its elements' errors in proportion.", "The states at the Fermi level are averaged over about 0.1 eV.", "A label such as Y1 counts that element's sites, in the structure's order.", "The formation energy is relative to hcp Y (ferromagnetic in r²SCAN, unlike the real metal; the moments lower that metal by about 40 meV per Y atom) and ω-Ti (lower in r²SCAN than its usual form).", "Our list of phases has no other structure of this formula, so none was compared.", "r²SCAN can give a metal moments that are too large, or that the real one lacks, and can choose the wrong order."], "caution": "Some of these results are doubtful; see the notes after them.", "values": {"formation_energy_eV_per_atom": 0.145, "energy_above_hull_meV_per_atom": 145, "cohesive_energy_eV_per_atom": 4.04, "band_gap_eV": 0.0, "states_at_fermi_level_per_eV_per_atom": 1.3, "unenhanced_sommerfeld_coefficient_mJ_per_K2_per_mol_of_atoms": 3.07, "density_g_per_cm3": 4.44, "volume_Å3_per_atom": 31.57, "magnetic_order": "antiferromagnetic", "kind_of_order_is_decided_in_this_method": true, "net_moment_μB_per_formula_unit": 0.0, "dimensions_of_bonding": 3, "is_polar": false, "nearest_neighbours_Å": {"Y–Y": 3.43, "Y–Ti": 3.48}, "neighbours": {"Y1": "10 Y at 3.43 to 3.68 Å and 2 Ti at 3.48 Å [cuboctahedron]", "Y2": "1 Ti at 3.52 Å and 11 Y at 3.52 to 3.64 Å [cuboctahedron]", "Ti": "12 Y (8 at 3.48 and 4 at 3.52 Å) [cuboctahedron]"}, "lowest_mixture_of_other_formulas": [{"formula": "Y", "share_of_atoms": 0.889}, {"formula": "Ti", "share_of_atoms": 0.111}], "energy_above_that_mixture_meV_per_atom": 145}, "structure": {"cell": {"a": 10.682, "c": 4.98}, "sites": [["Y", "8h", 0.3395, 0.3395, 0], ["Y", "8i", 0.3297, 0, 0], ["Ti", "2a", 0, 0, 0]], "relaxed_in": "r²SCAN", "before_relaxation": {"source": "a guess, made by putting other elements into a known structure and scaling its cell", "space_group": "I4/mmm", "cell": {"a": 10.466, "c": 4.948}, "sites": [["Y", "8h", 0.3363, 0.3363, 0], ["Y", "8i", 0.3312, 0, 0], ["Ti", "2a", 0, 0, 0]]}}, "notes_on_the_results": {"notes": ["A non-collinear magnetic order, of which none was calculated, is likely to be lower.", "In its magnetic order, a distortion strains the crystal by up to 0.7% and shifts atoms by up to 0.01 Å, which is averaged out in the structure that is given."]}, "run_times": {"relaxation_and_ground_state": ["The learned potential PET-MAD, first guess at the structure, which DFT may not use (9 atoms): 11 s on 4 vCPUs (Intel Xeon).", "r²SCAN single point, 5 runs (9 atoms): from 10 s (160 k-points, light settings) to 50 s (320 k-points, spin-polarised) on 4 vCPUs (Intel Xeon), summing to 2.2 min.", "r²SCAN single point, 7 runs (spin-polarised): from 11 s (9 atoms, 360 k-points) to 2.1 min (36 atoms, 48 k-points, light settings) on 16 vCPUs, summing to 5.0 min.", "r²SCAN relaxation, 2 runs (spin-polarised, 6 steps): 21 s (9 atoms, 160 k-points) and 62 s (18 atoms, 72 k-points) on 16 vCPUs (AMD EPYC).", "r²SCAN single point (9 atoms, 160 k-points, spin-polarised, light settings): 64 s on 4 vCPUs (Intel Xeon).", "r²SCAN single point with band energies (18 atoms, 180 k-points, bands at 140 k-points, spin-polarised): 97 s on 16 vCPUs (AMD EPYC).", "Together these used 2.3 vCPU-hours."]}}